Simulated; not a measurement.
{"formula": "K4Ge(P2S6)2", "space_group": "C2/c", "property": "relaxed structure and ground state", "method": {"name": "optB86b-vdW", "program": "VASP 6.6.1", "in_general": "The crystal is relaxed with density functional theory in VASP, a plane-wave PAW code, using optB86b-vdW, a nonlocal van der Waals functional, with spin. DFT starts from a learned potential's guess (PET-MAD or PET-OMat) where that lies near the starting structure, and from the starting structure too where the guess goes far. A few collinear magnetic orders are tried wherever a moment survives, and the relaxation keeps the starting symmetry unless such an order lowers it. All this is at 0 K, for perfectly ordered crystals, without zero-point energy, spin–orbit coupling or a Hubbard U. VASP gives the energies, forces and stresses, and our own optimiser moves the atoms and the cell, with the stress corrected for the finite cutoff."}, "structure": {"cell": {"a": 11.937, "b": 7.743, "c": 23.246, "beta": 99.62}, "sites": [["K", "8f", 0.0957, 0.0895, 0.1857], ["K", "8f", 0.1844, 0.4764, 0.545], ["Ge", "4e", 0, 0.5428, 0.25], ["P", "8f", 0.0961, 0.2828, 0.8751], ["P", "8f", 0.1503, 0.4361, 0.3841], ["S", "8f", 0.0411, 0.2974, 0.4207], ["S", "8f", 0.0703, 0.3227, 0.6781], ["S", "8f", 0.0797, 0.205, 0.9541], ["S", "8f", 0.1463, 0.3737, 0.2917], ["S", "8f", 0.191, 0.1444, 0.8283], ["S", "8f", 0.1875, 0.0687, 0.5776]], "relaxed_in": "optB86b-vdW", "starting_structure": "a measured one from the Crystallography Open Database", "before_relaxation": {"space_group": "C2/c", "cell": {"a": 12.169, "b": 7.838, "c": 23.185, "beta": 100.19}, "sites": [["K", "8f", 0.0974, 0.0821, 0.1841], ["K", "8f", 0.1862, 0.4786, 0.5458], ["Ge", "4e", 0, 0.5367, 0.25], ["P", "8f", 0.0955, 0.2906, 0.874], ["P", "8f", 0.1473, 0.4357, 0.3834], ["S", "8f", 0.0406, 0.3019, 0.4192], ["S", "8f", 0.0655, 0.3275, 0.6797], ["S", "8f", 0.0764, 0.2097, 0.9511], ["S", "8f", 0.1413, 0.3722, 0.2922], ["S", "8f", 0.1899, 0.159, 0.8285], ["S", "8f", 0.1951, 0.0711, 0.5783]]}}, "values": {"volume_Å3_per_atom": 25.22, "density_g_per_cm3": 2.31, "formation_energy_eV_per_atom": -0.709, "band_gap_eV": 1.93, "least_direct_gap_eV": 1.97, "magnetic_order": "none"}, "measured": ["Measured at an unlisted temperature: a = 12.169 Å, b = 7.838 Å, c = 23.185 Å and β = 100.19° (Morris et al., Journal of the American Chemical Society, 2012; COD 4119038). The relaxed volume is 2.7% smaller. In the measured cell, the relaxed fractional coordinates put every atom within 0.12 Å of its measured place."], "notes_on_the_results": {"notes": ["Relaxed K₄Ge(P₂S₆)₂: space group C2/c, 42 atoms in the primitive cell, 25.22 Å³ per atom, 2.31 g/cm³", "Neighbours: K1 has 9 S at 3.15 to 3.84 Å [1 more S at 4.23 Å]. K2 has 10 S at 3.25 to 3.87 Å. Ge has 4 S (2 at 2.25 and 2 at 2.27 Å) [GeS₄ tetrahedron, angles 103 to 125°]. P1 and P2 have 3 S at 1.97 to 2.19 Å and 1 P at 2.27 Å. S1 has 1 P at 1.99 Å and 4 K (3 at 3.17 to 3.42 and 1 at 3.87 Å). S2 has 1 P at 2.18 Å, 1 Ge at 2.25 Å (P–S–Ge 94°) and 2 K at 3.21 and 3.78 Å. S3 has 1 P at 1.97 Å and 3 K (1 at 3.32, 1 at 3.35 and 1 at 3.79 Å). S4 has 1 P at 2.19 Å, 1 Ge at 2.27 Å (P–S–Ge 100°) and 3 K (1 at 3.28, 1 at 3.47 and 1 at 3.74 Å). S5 has 1 P at 2.01 Å and 4 K (2 at 3.33, 1 at 3.78 and 1 at 3.84 Å). S6 has 1 P at 1.99 Å and 3 K (1 at 3.15, 1 at 3.25 and 1 at 3.47 Å). The shortest K–P distance is 3.71 Å.", "Formation energy: −0.709 eV per atom, from bcc K (space group Im-3m), Ge (space group Fd-3m), black P (space group Cmce; measured enthalpies usually start from red P or else from white P, which lies higher) and orthorhombic S₈ (space group Fddd).", "Magnetism: no moments survive from a start with parallel spins.", "Band gap (optB86b-vdW): 1.93 eV, indirect, from a point near k = (0.37, 0, −0.62) to a point near k = (0, 0.18, 0). At their nearest, the two edges' k-points lie 0.28 Å⁻¹ apart. The least direct gap is 1.97 eV, at Γ. Here k is in the reciprocal axes of the conventional cell."]}, "run_times": {"this_calculation": ["The learned potential PET-MAD, first guess at the structure, which DFT may not use (42 atoms): 14 s on 4 vCPUs (AMD EPYC).", "VASP, optB86b-vdW single point, 2 runs (42 atoms): 5.0 min (9 k-points, spin-polarised, light settings) and 7.3 min (24 k-points) on 32 vCPUs (AMD EPYC).", "The learned potential PET-OMat, finite-difference Hessian to precondition DFT's relaxation (42 atoms): 11 s on 4 vCPUs (AMD EPYC).", "VASP, optB86b-vdW relaxation (42 atoms, 9 k-points, 5 steps): 16 min on 32 vCPUs (AMD EPYC).", "VASP, optB86b-vdW single point with band energies (42 atoms, 12 k-points, bands at 79 k-points): 29 min on 32 vCPUs (AMD EPYC).", "Together these used 30 vCPU-hours."]}}